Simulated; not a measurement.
{"formula": "Ca3Ge4", "space_group": "P6_3/m", "property": "point defect", "of": {"defect": "interstitial H"}, "method": {"name": "HSE06 supercell at one k-point, with the atoms held where r²SCAN left them after a search in PBEsol, and corrected for its size", "program": "VASP 6.6.1, with our DFT code for the band gap and the permittivities, and pydefect 0.10.1 for the correction", "known_error": "Hydrogen's levels were 0.09 eV from measured ones on average in eight semiconductors."}, "notes": ["Charges from +1 to −1 were calculated, in a supercell of 126 atoms whose images lie 15.1 Å apart. There, at one mean-value k-point, away from Γ, VASP relaxed 13 defect structures with PBEsol, and then, with r²SCAN, the best at each charge that the defect held. A relaxation stops, often at its first step in the second functional, once it is predicted to gain under 4 meV more in the first or 8 meV in the second, and that gain is counted. One that runs out of steps may have up to 50 meV left. The size correction (after Kumagai and Oba) uses a static permittivity of 26 to 30 by axis, from our DFT code's perturbation theory with r²SCAN. That functional gives this crystal a direct gap of only 0.53 eV, so the permittivity is a rough one, from a coarse k-mesh that avoids the points of high symmetry.", "Only its likeliest places were calculated, so a lower one may have been missed. Only the nearest neighbours are listed, so longer bonds may be left out."], "caution": "The crystal's structure or ground state is in some doubt; see the notes after the results.", "values": {"host_band_gap_eV": 0.7, "stable_charges": [1, -1], "further_charges_may_be_stable": true, "transition_levels": [{"charges": "+1/-1", "above_valence_band_eV": 0.48, "below_conduction_band_eV": 0.22}]}, "structure": {"cell": {"a": 8.711, "c": 15.166}, "sites": [["Ca", "2a", 0, 0, 0.25], ["Ca", "2b", 0, 0, 0], ["Ca", "2c", "1/3", "2/3", 0.25], ["Ca", "12i", 0.0914, 0.4252, 0.5997], ["Ge", "2d", "2/3", "1/3", 0.25], ["Ge", "4f", "1/3", "2/3", 0.0526], ["Ge", "6h", 0.3697, 0.0563, 0.25], ["Ge", "12i", 0.0897, 0.3462, 0.1049]], "relaxed_in": "r²SCAN", "starting_structure": "a calculated one from the Materials Project"}, "ground_state": {"method": "r²SCAN", "program": "our DFT code", "energy_above_hull_meV_per_atom": 13, "magnetic_order": "none"}, "notes_on_the_results": {"notes": ["VASP then ran HSE06 on three of the defect's structures and on the perfect cell, with the atoms held. Those are the states that were stable in r²SCAN or might become so, and the hybrid hasn't tested any other charge. The valence-band top is the perfect cell's highest level, moved by r²SCAN's step from its k-point to the true top, and the gap of 0.7 eV is HSE06's by our DFT code.", "As the Fermi level rises through the gap, the defect's charge goes from +1 to −1. (+1/−1) lies 0.48 eV above the valence-band top and 0.22 eV below the conduction-band bottom. It takes more than one electron at once, but there the charge 0 lies 0.01 eV higher, so near that a negative U isn't shown.", "Counting from the valence-band top, the study from r²SCAN's energies, in the same gap, has (+1/−1) at 0.43 eV.", "At a charge of +1, it has 1 Ge at 1.67 Å. At a charge of −1, it has 1 Ge at 1.72 Å.", "The remaining notes are on the crystal's structure and ground state.", "Learned potentials relaxed some other structures of this formula and put them higher, and DFT didn't calculate them, so one may still be lower.", "In r²SCAN, a gap as narrow as this crystal's is often half the real one, or less."]}, "run_times": {"this_property": ["Our DFT code, r²SCAN single point (42 atoms, 18 k-points): 36 s on 4 vCPUs (Intel Xeon).", "Our DFT code, HSE06 single point with band energies (42 atoms, 2×2×2 k-mesh, bands at 3 k-points): 6.2 min on 32 vCPUs (Intel Xeon).", "Our DFT code, r²SCAN single point with band energies (42 atoms, 32 k-points, bands at 4 k-points): 17 s on 16 vCPUs (AMD EPYC).", "Our DFT code, r²SCAN DFPT permittivity and Born charges with their ground state (42 atoms, 18 k-points): 22 min on 16 vCPUs (AMD EPYC).", "Our DFT code, r²SCAN DFPT Γ-point phonons with their ground state (42 atoms, 18 k-points): 5.1 h on 16 vCPUs (AMD EPYC).", "pydefect, finite-size charge corrections, 15 runs: 2 to 4 s each on 4 vCPUs, summing to 47 s.", "Its runs, timed or not, include those on the perfect crystal, and the semilocal search for the defect's structures."]}}